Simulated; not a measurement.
{"formula": "MgS", "space_group": "P6_3mc", "property": "elastic stiffness", "method": {"name": "r²SCAN, from the stresses under strains of about 1% with the atoms relaxed, at 0 K", "program": "dft", "known_error": "In our tests of r²SCAN on semiconductors and insulators without moments, the bulk modulus was typically 6% from the measured one (167 crystals), and the shear modulus 4%, mostly too high (57)."}, "notes": ["The constants are the independent ones, in Voigt's notation, with x along a and y in the plane of a and b.", "The first three moduli are a polycrystal's, as Hill's means of Reuss's and Voigt's bounds, and they give the sound speeds and the Debye temperature. The hydrostatic bulk modulus is a single crystal's, in the limit of zero pressure. The minimum conductivity is Cahill's estimate of what vibrations alone would carry in the same solid fully disordered, at high temperature, and isn't the crystal's.", "An elastically stable crystal can still have unstable vibrations.", "The remaining notes are on the crystal's structure and ground state.", "The gap in r²SCAN is typically 20 to 30% too narrow, by our tests."], "values": {"bulk_modulus_GPa": 59.9, "shear_modulus_GPa": 21.2, "young_modulus_GPa": 56.9, "poisson_ratio": 0.34, "elastically_stable": true, "elastic_constants_GPa": {"C11": 90.6, "C12": 50.1, "C13": 39.8, "C33": 98.2, "C44": 18.7}, "density_g_per_cm3": 2.06, "hydrostatic_bulk_modulus_GPa": 59.9, "bulk_modulus_bounds_GPa": [59.9, 59.9], "shear_modulus_bounds_GPa": [20.9, 21.5], "universal_anisotropy_index": 0.14, "bulk_over_shear_modulus": 2.82, "young_moduli_along_x_y_z_GPa": [59.0, 59.0, 75.7], "linear_compressibilities_along_x_y_z_per_TPa": [5.48, 5.48, 5.74], "longitudinal_sound_speed_km_per_s": 6.54, "transverse_sound_speed_km_per_s": 3.21, "mean_sound_speed_km_per_s": 3.6, "debye_temperature_K": 379, "minimum_lattice_thermal_conductivity_W_per_m_K": 0.9}, "measured": ["Measured on MgS (Fm-3m): bulk modulus 78.9 GPa (powder, high-pressure equation of state).", "Measured on MgS (cubic, Fm-3m): density 2.68 g/cm³ (theoretical density).", "Measured on MgS (Fm-3m): density 2.68 g/cm³ (pycnometry)."], "structure": {"cell": {"a": 4.011, "c": 19.543}, "sites": [["Mg", "2a", 0, 0, 0], ["Mg", "2b", "1/3", "2/3", 0.166], ["Mg", "2b", "1/3", "2/3", 0.833], ["S", "2a", 0, 0, 0.1253], ["S", "2b", "1/3", "2/3", 0.2916], ["S", "2b", "1/3", "2/3", 0.9586]], "relaxed_in": "r²SCAN", "starting_structure": "a calculated one from the Alexandria database"}, "ground_state": {"method": "r²SCAN", "program": "dft", "energy_above_hull_meV_per_atom": 29, "magnetic_order": "none"}, "notes_on_the_results": {"notes": ["The remaining notes are on the crystal's structure and ground state.", "The crystal lies 29 meV per atom above another structure of this formula, a measured one (COD 9008672) in space group Fm-3m."]}, "run_times": {"this_property": ["r²SCAN relaxation in a fixed cell for the elastic constants, 3 runs (12 atoms, 98 k-points): from 10 s (3 steps) to 15 s (1 step) on 4 vCPUs (AMD EPYC), summing to 35 s.", "r²SCAN relaxation in a fixed cell for the elastic constants, 2 runs (12 atoms, 98 k-points): 13 s (3 steps) and 16 s (4 steps) on 16 vCPUs (AMD EPYC).", "Together these used 10 vCPU-minutes."]}}